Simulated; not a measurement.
{"formula": "Hf2TiNi3PdAs4", "space_group": "Pm", "property": "electric field gradients and quadrupole couplings", "method": {"name": "r²SCAN", "program": "our DFT code", "known_error": "In our tests on 74 crystals, 83 quadrupole couplings of various elements lay typically 10% from the measured ones, and within 25% four times in five, though small ones can be far off."}, "notes": ["The gradients are for atoms at rest. Vzz is the tensor's principal value of largest size. A coupling is the size of eQVzz/h, for the isotope's tabulated quadrupole moment Q (Stone, IAEA, INDC(NDS)-0833, 2021). A site's number counts its element's sites in the structure's order.", "Spin–orbit coupling is left out, which can move the gradients at and beside Hf. In our tests it moved some heavy elements' by next to nothing, and Bi's in Bi₂Se₃ by over half."], "caution": "Some of these results are doubtful; see the notes after them.", "values": {"sites": {"Hf1": {"Vzz_1e21_V_per_m2": -8.13, "asymmetry": 0.29, "isotope": "177Hf", "quadrupole_coupling_size_MHz": 663, "highest_NQR_line_MHz": 141}, "Hf2": {"Vzz_1e21_V_per_m2": 13.1, "asymmetry": 0.81, "isotope": "177Hf", "quadrupole_coupling_size_MHz": 1071, "highest_NQR_line_MHz": 214}, "Ti": {"Vzz_1e21_V_per_m2": -1.68, "asymmetry": 0.71, "isotope": "49Ti", "quadrupole_coupling_size_MHz": 10.1, "highest_NQR_line_MHz": 2.04}, "Ni1": {"Vzz_1e21_V_per_m2": -1.95, "asymmetry": 0.34, "isotope": "61Ni", "quadrupole_coupling_size_MHz": 7.63, "highest_NQR_line_MHz": 3.88}, "Ni2": {"Vzz_1e21_V_per_m2": 3.2, "asymmetry": 0.14, "isotope": "61Ni", "quadrupole_coupling_size_MHz": 12.5, "highest_NQR_line_MHz": 6.28}, "Ni3": {"Vzz_1e21_V_per_m2": 1.88, "asymmetry": 0.68, "isotope": "61Ni", "quadrupole_coupling_size_MHz": 7.37, "highest_NQR_line_MHz": 3.96}, "Pd": {"Vzz_1e21_V_per_m2": null}, "As1": {"Vzz_1e21_V_per_m2": 11.8, "asymmetry": 0.81, "Vzz_axis": "at 54° to its shortest bond (to Ni)", "isotope": "75As", "quadrupole_coupling_size_MHz": 88.9, "highest_NQR_line_MHz": 49.1}, "As2": {"Vzz_1e21_V_per_m2": -2.02, "asymmetry": 0.29, "Vzz_axis": "along b", "isotope": "75As", "quadrupole_coupling_size_MHz": 15.2, "highest_NQR_line_MHz": 7.71}, "As3": {"Vzz_1e21_V_per_m2": 5.99, "asymmetry": 0.26, "Vzz_axis": "towards a neighbouring Ni", "isotope": "75As", "quadrupole_coupling_size_MHz": 45.0, "highest_NQR_line_MHz": 22.8}, "As4": {"Vzz_1e21_V_per_m2": 9.74, "asymmetry": 0.15, "Vzz_axis": "towards a neighbouring Ni", "isotope": "75As", "quadrupole_coupling_size_MHz": 73.2, "highest_NQR_line_MHz": 36.8}}}, "structure": {"cell": {"a": 6.382, "b": 3.77, "c": 7.282, "beta": 90.38}, "sites": [["Hf", "1a", 0, 0, 0], ["Hf", "1b", 0.0702, 0.5, 0.3841], ["Ti", "1a", 0.5133, 0, 0.8791], ["Ni", "1a", 0.9097, 0, 0.6325], ["Ni", "1b", 0.1541, 0.5, 0.7496], ["Ni", "1b", 0.6964, 0.5, 0.1276], ["Pd", "1a", 0.3932, 0, 0.2657], ["As", "1a", 0.297, 0, 0.5939], ["As", "1a", 0.7785, 0, 0.3221], ["As", "1b", 0.3027, 0.5, 0.0504], ["As", "1b", 0.7746, 0.5, 0.7944]], "relaxed_in": "r²SCAN", "starting_structure": "a calculated one from the Open Quantum Materials Database"}, "ground_state": {"method": "r²SCAN", "program": "our DFT code", "energy_above_hull_meV_per_atom": 9, "magnetic_order": "none"}, "notes_on_the_results": {"notes": ["In 10²¹ V/m², Vzz comes out as −3.97 (asymmetry 0.81) at Pd. That isn't given as a value, since it's what is left of large parts that cancel, on which our codes have disagreed.", "By Löwdin's projections, As1's p orbital along the axis of Vzz holds 1.20 electrons, and the two across it 1.32 each on average; As3's p orbital along the axis of Vzz holds 1.30 electrons, and the two across it 1.32 each on average; As4's p orbital along the axis of Vzz holds 1.24 electrons, and the two across it 1.33 each on average. These counts move charge from anions to cations, so they compare only between sites with like neighbours, and to about 0.03 electron. In our tests an imbalance of under 0.2 electron followed the gradient poorly.", "The gradient at Ni1, Ni2 and Ni3 is less sure than the known error says. In our repeats of gradients over 0.3 × 10²¹ V/m² that passed our other checks, our DFT code's and VASP's sizes differed by over a quarter at 17 of 48 sites of Ni and 12 of 44 of Ir, against 4% of all others.", "At Hf1, Hf2, Ti, Ni1, Ni2 and Ni3, a coarser mesh of k-points may change the gradient by up to a quarter, or by 0.04 × 10²¹ V/m² where it is small.", "Where the asymmetry is near 1, Vzz's sign and axis say little."]}, "run_times": {"this_property": ["Our DFT code, r²SCAN single point with electric field gradients, 2 runs (11 atoms): 32 s (500 k-points) and 46 s (1,008 k-points) on 16 vCPUs (AMD EPYC).", "Our DFT code, r²SCAN single point (11 atoms, 500 k-points): 71 s on 16 vCPUs (AMD EPYC).", "Together these used 40 vCPU-minutes."]}}